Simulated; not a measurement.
{"formula": "LaPt2In5", "space_group": "Immm", "property": "Bader charges", "method": {"name": "r²SCAN, with Bader's analysis of the density", "program": "our DFT code", "known_error": "In our tests on over 100 crystals, our DFT code's and VASP's mean charges of an element differed by 0.01 e in the median, and by about 0.3 e at most, in perchlorates, where our DFT code's match a calculation with all the electrons."}, "notes": ["Sites are numbered by element in the order of the structure's list, and are given only where an element's atoms differ by 0.05 e or more.", "A Bader charge is not an oxidation state: in a salt it's usually smaller, and in an alloy it also counts how the atoms share the space.", "Our own script averages the atoms' charges, and gives any maximum of the density on a bond between two like atoms of a non-metal or metalloid to those atoms.", "Electrons between the atoms, as in an electride, count as an atom's unless the density has a maximum there.", "The values leave out spin–orbit coupling."], "structure": {"cell": {"a": 4.333, "b": 8.181, "c": 10.377}, "sites": [["La", "2a", 0, 0, 0], ["Pt", "4j", 0.5, 0, 0.2415], ["In", "2d", 0.5, 0, 0.5], ["In", "8l", 0, 0.1906, 0.3469]], "relaxed_in": "r²SCAN", "starting_structure": "a calculated one from the Alexandria database"}, "values": {"mean_charges_e": {"La": 1.65, "Pt": -1.49, "In": 0.26}, "charges_of_unlike_sites_e": {"In1": 0.22, "In2": 0.28}, "mean_basin_volumes_Å3": {"La": 24.5, "Pt": 26.1, "In": 21.5}}, "ground_state": {"method": "r²SCAN", "program": "our DFT code", "energy_above_hull_meV_per_atom": 51, "magnetic_order": "none"}, "run_times": {"this_property": ["Our DFT code, r²SCAN single point with Bader charges (8 atoms, 540 k-points): 20 s on 4 vCPUs (AMD EPYC)."]}}